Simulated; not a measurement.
{"molecule": "Y(MeCp)3", "what": "The cross section and rate for the ionisation of tris(methylcyclopentadienyl)yttrium by electrons, with its polarisability, in the gas", "formula": "C18H21Y", "ligands": {"MeCp": "methylcyclopentadienyl"}, "about": "Each species is calculated as one molecule in vacuum, in its lowest form found. Molecules are chosen to fill series, and some have never been made.", "series": ["The ions of YX3, in the gas", "The ions of Y(MeCp)ₙ, in the gas"], "method": {"structure": "The lowest form found of the neutral, a singlet, from starts that the learned potential OrbMol-v2 proposed. It was relaxed in ωB97X-D3(BJ), in PySCF.", "cross_section": "The binary-encounter-Bethe (BEB) model of Kim and Rudd (Phys. Rev. A 50, 3954), a formula with no fitted constant, on the binding and kinetic energies of Hartree–Fock orbitals from PySCF 2.15.1. Those are in def2-TZVP. The level with the largest share (100%) of the orbital that ωB97X-D3(BJ)'s ion lacks is moved to ωB97M-V's vertical ionisation energy, as is any that lies above that, and the others keep Hartree–Fock's energies, which are often too deep. The rates depend strongly on those levels, so they're rougher than the peak. It's the total over all the ions that a collision gives, but leaves out excitation followed by autoionisation. Orbitals of like energies are listed together. Atoms beyond Ne have that basis uncontracted, and SBKJC core potentials, after Huo and Kim (Chem. Phys. Lett. 319, 576). Ionisation from those cores is left out.", "on_G₀W₀'s_levels": "The same sum, on ωB97X-D3(BJ)'s orbitals in that basis, with their binding energies from PySCF's G₀W₀ (density-fitted, by analytic continuation), and with no level moved. Each estimates a band of the photoelectron spectrum, without spin–orbit coupling, though beyond about 20 eV a real band often breaks up into satellites. Levels that DFT puts deeper than 40 eV only keep DFT's energies, and are marked so. A level's make-up is Löwdin's, in the free atoms' orbitals.", "dipole_and_polarisability": "ωB97M-V without its VV10 term, in PySCF, with all electrons in x2c-TZVPPall and diffuse functions. The polarisability is the electronic part alone, from the dipole in small static fields."}, "checks_against_measurements": ["On 1 measured peak cross section of a transition metal's compound, BEB on Hartree–Fock's levels is off by 0.30 Å² (2.0%), but that is too few to judge. BEB on G₀W₀'s levels is off by 9.7%.", "The rates, and the cross sections away from the peak, aren't checked.", "On 23 measured first photoelectron bands of transition metals' compounds (mostly closed shells), G₀W₀ is off by a mean of 0.25 eV (2.6%) and at most 0.7 eV, which passes the limit of 5% that was set beforehand. Their deeper levels aren't checked.", "On 16 measured polarisabilities (of hydrides, halides, three metallocenes and OsO4), ωB97M-V is off by a mean of 0.31 Å³ (3.6%), which passes the limit of 6% that was set beforehand, as do its trends. It had no case like this one, so this counts as unchecked."], "vertical_ionisation_energy_eV": {"ωB97M-V": 7.1, "PBE0-D3(BJ)": 6.72, "r²SCAN-D4": 6.57, "B2GP-PLYP-D3(BJ)": 6.82}, "Hartree–Fock_orbitals_[binding_eV,kinetic_eV,electrons]": [[7.1, 32.7, 2, "moved to the ionisation energy"], [8.4, 29.2, 6], [9.2, 27.9, 4], [13.3, 27.8, 4], [13.4, 36.0, 6], [13.9, 38.4, 6], [14.3, 27.3, 2], [14.4, 35.0, 8], [14.8, 33.9, 4], [15.7, 26.9, 10], [16.1, 23.4, 2], [18.3, 30.3, 6], [19.4, 34.2, 6], [20.1, 33.8, 6], [24.3, 39.3, 6], [25.8, 40.9, 6], [27.5, 37.5, 6], [31.3, 39.3, 6], [35.1, 34.8, 6], [60.0, 24.3, 2], [305.3, 435.9, 36]], "BEB_cross_section_Å²": {"8 eV": 0.264, "10 eV": 2.17, "12 eV": 4.65, "15 eV": 8.58, "20 eV": 17.5, "30 eV": 31.0, "50 eV": 42.2, "70 eV": 44.4, "100 eV": 43.1, "200 eV": 34.0, "500 eV": 19.8, "1000 eV": 12.0}, "its_peak": {"eV": 72, "Å²": 44.5}, "BEB_rate_coefficient_for_Maxwellian_electrons_m³_per_s": {"kT = 2 eV": {"value": 2.5e-15, "with_the_methods'_highest_and_lowest_ionisation_energies": [2.5e-15, 2.9e-15]}, "kT = 3 eV": {"value": 1.4e-14, "with_the_methods'_highest_and_lowest_ionisation_energies": [1.4e-14, 1.5e-14]}, "kT = 5 eV": {"value": 7.2e-14, "with_the_methods'_highest_and_lowest_ionisation_energies": [7.2e-14, 7.6e-14]}, "kT = 10 eV": {"value": 3.3e-13, "with_the_methods'_highest_and_lowest_ionisation_energies": [3.3e-13, 3.4e-13]}}, "on_G₀W₀'s_levels": {"G₀W₀_levels_[binding_eV,kinetic_eV,electrons,make-up]": [[7.1, 34.7, 2, "98% C 2p"], [8.2, 30.9, 6, "84% C 2p"], [8.8, 29.5, 4, "86% C 2p"], [12.0, 29.7, 4, "84% C 2p"], [12.2, 36.8, 6, "74% C 2p, 24% H 1s"], [12.5, 38.6, 6, "87% C 2p"], [13.0, 36.4, 8, "75% C 2p, 22% H 1s"], [13.1, 26.6, 2, "75% C 2p"], [13.3, 34.7, 4, "70% C 2p, 27% H 1s"], [14.5, 26.9, 12, "66% C 2p, 28% H 1s"], [16.4, 32.1, 6, "63% C 2p, 21% H 1s"], [17.2, 34.3, 6, "53% C 2p, 24% H 1s"], [17.8, 33.7, 6, "53% C 2p, 22% H 1s"], [21.0, 40.3, 6, "46% C 2s, 30% C 2p"], [21.9, 41.5, 6, "53% C 2s, 30% C 2p"], [23.6, 38.1, 6, "55% C 2s, 22% C 2p"], [26.3, 39.7, 6, "63% C 2s, 20% C 2p"], [31.3, 35.0, 6, "92% Y 4p"], [53.2, 24.4, 2, "95% Y 4s", "DFT's"], [279.4, 435.4, 36, "99% C 1s", "DFT's"]], "BEB_cross_section_Å²": {"8 eV": 0.266, "10 eV": 2.48, "12 eV": 4.99, "15 eV": 10.8, "20 eV": 21.8, "30 eV": 37.1, "50 eV": 49.1, "70 eV": 51.1, "100 eV": 49.1, "200 eV": 38.3, "500 eV": 22.2, "1000 eV": 13.4}, "its_peak": {"eV": 70, "Å²": 51.1}, "BEB_rate_coefficient_for_Maxwellian_electrons_m³_per_s": {"kT = 2 eV": 2.9e-15, "kT = 3 eV": 1.7e-14, "kT = 5 eV": 8.7e-14, "kT = 10 eV": 3.9e-13}, "agreement": "Its first level, at 7.07 eV, is within 1% of ωB97M-V's vertical ionisation energy. Its peak is 15% above that on Hartree–Fock's levels, and its rate at kT = 3 eV is 19% above theirs."}, "in_ωB97M-V": {"dipole_moment_D": 0.75, "mean_polarisability_Å³": 33.3}, "atoms_in_ωB97X-D3(BJ)_Å": "Y 0.000 0.000 0.000; C -1.605 -0.422 -2.118; C -2.311 0.436 -1.243; C -3.604 0.134 -0.530; C -1.618 1.679 -1.225; C -0.484 1.573 -2.061; C -0.464 0.261 -2.601; H -1.884 -1.447 -2.360; H -4.472 0.471 -1.122; H -3.726 -0.946 -0.355; H -3.659 0.644 0.445; H -1.930 2.563 -0.669; H 0.248 2.357 -2.256; H 0.274 -0.136 -3.301; C 0.635 2.512 0.725; C 0.000 1.919 1.842; C -1.303 2.342 2.469; C 0.865 0.896 2.321; C 2.006 0.845 1.490; C 1.855 1.837 0.486; H 0.236 3.337 0.135; H -1.134 3.058 3.291; H -1.847 1.483 2.894; H -1.963 2.833 1.737; H 0.675 0.273 3.196; H 2.852 0.165 1.597; H 2.573 2.069 -0.303; C -0.947 -2.456 0.120; C -0.564 -2.153 1.457; C -1.493 -2.024 2.636; C 0.849 -2.082 1.479; C 1.335 -2.289 0.166; C 0.219 -2.541 -0.674; H -1.972 -2.609 -0.220; H -1.049 -1.411 3.435; H -2.452 -1.564 2.347; H -1.724 -3.011 3.069; H 1.458 -1.877 2.359; H 2.384 -2.298 -0.137; H 0.257 -2.760 -1.742", "run_times": ["ωB97X-D3(BJ) relaxations of a neutral species, with its vibrations, and its single points in four functionals and with spin–orbit coupling, and its ions at that structure, its Hartree–Fock orbitals and its dipole in small fields, in PySCF (40 atoms): 4,401 s on 32 vCPUs (AMD EPYC).", "ωB97X-D3(BJ) single points of a neutral and its cation, with the neutral's Hartree–Fock orbitals and G0W0 levels, in PySCF (40 atoms): 1,225 s on 60 vCPUs (Intel Xeon)."]}